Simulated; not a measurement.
{"formula": "MgVRh", "space_group": "P4/nmm", "property": "optical response and colour of a metal", "method": {"name": "r²SCAN", "program": "dft", "known_error": "In our tests on 21 metals, its reflectance near 633 nm missed the measured one by 4 percentage points in the median, but by 19 to 28 in copper, TiN and AuAl₂, and in an earlier test by 38 in VN."}, "notes": ["The spectrum is that of independent particles, without local fields or spin–orbit coupling. The free electrons' damping isn't calculated, but taken as 0.1 eV. The transitions between bands are smeared by 0.1 eV, and their lifetimes, which would smooth peaks and dips, are left out.", "A reflectance is a flat surface's at normal incidence, and the colour is that of its mirror reflection in daylight. They and ε are means over polarisations. The film is free-standing and has that mean ε, and the sunlight is AM1.5G. The sphere is far smaller than the wavelength, and a value for a range is a mean over photon energy. The dip is the lowest clear local minimum from 390 to 750 nm, and its place is only rough.", "The lowest plasmon is taken as the first energy at which ε₁ rises through zero with an ε₂ under 2, or under 5 if that zero is sharp. The strongest peak of energy loss can lie far higher. Over 8 eV ε₁ often grazes zero, so the plasmon can be many eV wide, and another zero could have counted. Its energy hasn't been tested against measurement."], "values": {"unscreened_plasma_energy_of_free_electrons_eV": 2.71, "least_unscreened_plasma_energy_over_polarisations_eV": 1.16, "polarisation_of_plasmon_and_onset": "across c", "lowest_plasmon_eV": 11.01, "interband_onset_eV": null, "reflectance_percent": {"450 nm": 58, "550 nm": 61, "633 nm": 66, "650 nm": 67}, "permittivity_at_633_nm": {"ε1": -7.6, "ε2": 32}, "dip_in_reflectance": {"wavelength_nm": 480, "reflectance_percent": 55}, "interband_ε2": {"0.5 eV": 26, "0.75 eV": 41, "1 eV": 62, "1.25 eV": 57, "1.5 eV": 52, "2 eV": 30, "3 eV": 22, "5 eV": 9.2}, "plasmonic_quality_−ε1/ε2_at_633_nm": 0.23, "colour_CIELAB": {"L*": 83, "a*": 3, "b*": 3, "C*": 5}, "sunlight_absorbed_by_an_opaque_piece_percent": 36, "daylight_through_a_10_nm_film_percent": 16, "width_of_hyperbolic_range_eV": 0.0, "absorption_of_a_small_sphere_in_water_um2_per_um3": {"400 to 700 nm": 11, "700 to 1350 nm": 2.8}, "mean_interband_ε2_from_800_to_2500_nm": 50}, "structure": {"origin_choice": 2, "cell": {"a": 2.976, "c": 10.439}, "sites": [["Mg", "2c", 0.25, 0.25, 0.1203], ["V", "2c", 0.25, 0.25, 0.426], ["Rh", "2c", 0.25, 0.25, 0.7098]], "relaxed_in": "r²SCAN", "starting_structure": "a guess, made by putting other elements into another crystal's structure, and relaxing or resizing it with learned potentials"}, "ground_state": {"method": "r²SCAN", "program": "dft", "energy_above_hull_meV_per_atom": 2, "magnetic_order": "none"}, "notes_on_the_results": {"notes": ["The free electrons' plasma energy is 2.71 eV (3.2 across c and 1.2 along c). The plasmon is given for light polarised across c, where the crystal conducts best. That polarisation's ε₁ first rises through zero at 0.43 eV, but with an ε₂ of 43 that is too damped to count as a plasmon. The lowest zero that is sharp, or has little loss, is the plasmon at 11.01 eV.", "Up to 8 eV, the mean ε₂ of the transitions between bands has a local peak of 61 at 1.0 eV. For light polarised across c, the ε₂ of the transitions between bands is already over 1 at 0.3 eV, the lowest energy that is looked at, so no onset is given. A clear window, in which it stays under 1 just above the plasmon, is looked for only where the plasmon lies under 5 eV.", "At 633 nm, depending on the polarisation, it reflects 64% across c and 71% along c, a contrast of 7 points.", "The absorption of a small sphere of it in water has no strong, clear peak between 0.5 and 5 eV, but rises to 53 μm² per μm³ by 5 eV. The sphere's plasmon needs ε₁ near −3.5 and a small ε₂.", "From 1.44 eV to 1.88 eV, ε₁ is negative for one polarisation and positive for another, and that is the widest of several such stretches. But to count as hyperbolic it has to be larger in size than ε₂ in both, and no such range is 0.05 eV wide. Within that stretch it comes nearest at 1.68 eV, where ε is 8.0 + 36i across c and −25 + 48i along c."]}, "run_times": {"this_property": ["r²SCAN single point with independent-particle optics (6 atoms, 600 k-points, 300-point k-mesh for the optics, 91 bands, k·p interpolation between the k-points): 69 s on 4 vCPUs (Intel Xeon)."]}}